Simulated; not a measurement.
{"formula": "Sr3GeSe4", "space_group": "Pmm2", "property": "band gap", "method": {"name": "HSE06, without phonons or spin–orbit coupling, but for the values that name the coupling", "program": "dft", "known_error": "In our tests on 150 semiconductors to which it gave 1 to 4 eV, HSE06 missed the measured gap by 0.3 eV on average, and was up to about 1 eV too narrow in ionic ones."}, "notes": ["HSE06's band edges were sought on its k-mesh, at points where the ground state's bands lie at or near their edges, and where its own levels pointed to a narrower gap. So a place that symmetry doesn't fix is usually taken from those bands, and is only rough.", "In our tests on 16 gaps under 4 eV, HSE06 with the coupling was 0.2 eV narrower than measured on average, and it can be 1 eV narrower in an ionic crystal.", "Coordinates of k are in the reciprocal axes of the conventional cell."], "caution": "The crystal's structure or ground state is in some doubt; see the notes after the results.", "structure": {"cell": {"a": 4.287, "b": 12.236, "c": 4.424}, "sites": [["Sr", "1a", 0, 0, 0], ["Sr", "2h", 0.5, 0.2553, 0.4967], ["Ge", "1b", 0, 0.5, 0.0299], ["Se", "1c", 0.5, 0, 0.4996], ["Se", "1d", 0.5, 0.5, 0.3894], ["Se", "2g", 0, 0.2581, 0.9977]], "relaxed_in": "r²SCAN+rVV10", "starting_structure": "a calculated one from the Open Quantum Materials Database"}, "values": {"band_gap_eV": 1.71, "gap_type": "indirect", "valence_top_at": "near k = (0.08, 0.5, 0.5)", "conduction_bottom_at": "zone-boundary point k = (0, 0, 0.5)", "least_direct_gap_eV": 1.75, "least_direct_gap_at": "near k = (0.06, 0, 0.5)", "band_gap_with_spin_orbit_eV": 1.61}, "ground_state": {"method": "r²SCAN+rVV10", "program": "dft", "energy_above_hull_meV_per_atom": 69, "band_gap_eV": 1.41, "magnetic_order": "none"}, "notes_on_the_results": {"notes": ["At their nearest, the two edges' k-points lie 0.28 Å⁻¹ apart.", "The gap with spin–orbit coupling is HSE06's, less the 0.10 eV that the coupling takes from the gap in r²SCAN on this structure.", "The remaining notes are on the crystal's structure and ground state.", "The crystal's relaxation began in space group Pm with 8 atoms in the primitive cell, and ended within 0.03 Å of the higher symmetry of space group Pmm2.", "Another structure of this formula, one from Alexandria in space group Pmn2_1, lies 19 meV per atom below the crystal."]}, "run_times": {"this_property": ["HSE06 single point with band energies (8 atoms, 60 k-points, bands at 7 k-points): 29 s on 16 vCPUs (AMD EPYC).", "r²SCAN single point, 2 runs (8 atoms): 8 s (36 k-points) and 22 s (168 k-points) on 4 vCPUs (AMD EPYC).", "r²SCAN single point with band energies, 4 runs (8 atoms, 36 k-points): from 16 s (bands at 39 k-points) to 28 s (bands at 109 k-points) on 4 vCPUs (AMD EPYC), summing to 82 s.", "r²SCAN+SOC single point with band energies (8 atoms, 36 k-points, with a search for the band edges over many further k-points): 48 s on 16 vCPUs (AMD EPYC).", "Together these used 28 vCPU-minutes.", "Of these, the runs added for a study of the band edges with spin–orbit coupling (methods run: r²SCAN, r²SCAN+SOC) used 20 vCPU-minutes.", "A calculation may also rest on runs that weren't added for it."]}}